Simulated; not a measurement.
{"formula": "Al2S3", "space_group": "Fddd", "property": "electric field gradients and quadrupole couplings", "method": {"name": "r²SCAN", "program": "dft", "known_error": "In our tests on 74 crystals, 83 quadrupole couplings of various elements lay typically 10% from the measured ones, and within 25% four times in five, though small ones can be far off."}, "notes": ["The gradients are for atoms at rest. Vzz is the tensor's principal value of largest size. A coupling is the size of eQVzz/h, for the isotope's tabulated quadrupole moment Q (Stone, IAEA, INDC(NDS)-0833, 2021). A site's number counts its element's sites in the structure's order.", "The remaining notes are on the crystal's structure and ground state.", "The gap in r²SCAN is typically 20 to 30% too narrow, by our tests."], "caution": "Some of these results are doubtful; see the notes after them.", "values": {"sites": {"Al1": {"Vzz_1e21_V_per_m2": -1.78, "asymmetry": 0.41, "Vzz_axis": "along b (towards a neighbouring S)", "isotope": "27Al", "quadrupole_coupling_size_MHz": 6.29, "highest_NQR_line_MHz": 1.83}, "Al2": {"Vzz_1e21_V_per_m2": 1.65, "asymmetry": 0.2, "Vzz_axis": "towards a neighbouring S", "isotope": "27Al", "quadrupole_coupling_size_MHz": 5.84, "highest_NQR_line_MHz": 1.74}, "S1": {"Vzz_1e21_V_per_m2": 4.27, "asymmetry": 0.31, "isotope": "33S", "quadrupole_coupling_size_MHz": 7.17, "highest_NQR_line_MHz": 3.64}, "S2": {"Vzz_1e21_V_per_m2": -3.56, "asymmetry": 0.83, "isotope": "33S", "quadrupole_coupling_size_MHz": 5.97, "highest_NQR_line_MHz": 3.31}}}, "structure": {"origin_choice": 2, "cell": {"a": 6.937, "b": 9.918, "c": 20.822}, "sites": [["Al", "16g", 0.125, 0.125, 0.0473], ["Al", "16g", 0.125, 0.125, 0.3749], ["S", "16e", 0.3725, 0.125, 0.125], ["S", "32h", 0.1178, 0.3625, 0.2049]], "relaxed_in": "r²SCAN", "starting_structure": "a calculated one from the Open Quantum Materials Database"}, "ground_state": {"method": "r²SCAN", "program": "dft", "energy_above_hull_meV_per_atom": 56, "magnetic_order": "none"}, "notes_on_the_results": {"notes": ["By Löwdin's projections, Al1's p orbital along the axis of Vzz holds 0.58 electrons, and the two across it 0.54 each on average; Al2's p orbital along the axis of Vzz holds 0.53 electrons, and the two across it 0.56 each on average. These counts move charge from anions to cations, so they compare only between sites with like neighbours, and to about 0.03 electron. In our tests an imbalance of under 0.2 electron followed the gradient poorly.", "Where the asymmetry is near 1, Vzz's sign and axis say little.", "The remaining notes are on the crystal's structure and ground state.", "The crystal lies 56 meV per atom above another structure of this formula, one from the Materials Project in space group I4_1/amd."]}, "run_times": {"this_property": ["r²SCAN single point with electric field gradients (20 atoms, 135 k-points): 5 s on 16 vCPUs (Intel Xeon).", "r²SCAN single point (20 atoms, 135 k-points): 16 s on 16 vCPUs (Intel Xeon).", "Together these used 5.6 vCPU-minutes."]}}